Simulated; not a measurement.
{"material": "amorphous Sc₀.₆Ca₀.₄O₁.₃ on 4H-SiC", "family": "amorphous insulators on GaN and silicon carbide", "design": {"channel": "4H-SiC", "host": "Sc", "guest": "Ca", "share": 0.4, "nitrogen": 0}, "what": "one periodic stack of amorphous Sc₀.₆Ca₀.₄O₁.₃ and 4H-SiC(0001), with two interfaces", "formula": "Ca17Sc26C120H24O68Si120", "method": "Quenched from the melt with the learned potential PET-MAD, and partly relaxed in r²SCAN with the channel's inner planes held. The barriers use this stack's line-up, HSE06 edges for the channel, and dielectric-dependent PBE0 edges for the vibrating glass. The channel is two mirrored halves, whose backs are capped with hydrogen and face each other across a gap.", "check_against_measurements": {"summary": "Barriers for holes were compared with 18 photoemission values from three groups, mostly of simple oxides on GaN. A change of insulator within one group's values was 0.63 eV off, against 1.03 eV for predicting no change, but among the metal oxides alone it was hardly better than predicting no change. Barriers for electrons failed the same check (1.6 eV off, no better than no change), and oxynitrides, the interface's own dipole and the other properties are unchecked.", "properties": {"barrier for holes": {"bar": "missed, with an error in a change of 0.63 eV, where 0.5 was allowed and predicting no change gives 1.03", "least_change_taken_as_resolved": "0.65 eV"}}, "failed": {"barrier for electrons": "an error in a change of 1.63 eV, against a bar of 0.50 and 1.60 for predicting no change"}}, "caveats": ["The hybrid's gaps of these glasses can miss those of real films by about 2 eV either way. Silica's is 9.9 eV against a measured 8.9 (Afanas'ev and Stesmans, 2000), and MgO's barriers on GaN are 2.3 eV for holes and 0.1 for electrons, against a measured 1.2 and 2.8 (Supardan and colleagues, 2019)."], "caution": "Some of these results are doubtful; see the notes after them.", "quench_ps": 13.8, "barriers_ev": {"electrons": 0.693, "holes": 1.824}, "r2scan_gap_at_one_k_point_ev": 0.936, "largest_force_left_ev_angstrom": 0.053, "structure_from_learned_potential": {"lattice_angstrom": [[9.228, 5.328, 0.0], [-9.228, 5.328, 0.0], [0.0, 0.0, 46.816]], "sites_fractional": [["Si", 0.0048, 0.5081, 0.5852], ["Si", 0.173, 0.8426, 0.5852], ["Si", 0.0014, 0.0025, 0.5867], ["Si", 0.1663, 0.3362, 0.5876], ["Si", 0.3354, 0.6702, 0.5858], ["Si", 0.3325, 0.1727, 0.5863], ["Si", 0.5025, 0.5058, 0.5867], ["Si", 0.6698, 0.8388, 0.5853], ["Si", 0.5039, 0.0068, 0.5858], ["Si", 0.6666, 0.3376, 0.5858], ["Si", 0.8371, 0.6714, 0.5857], ["Si", 0.8356, 0.1727, 0.5848], ["C", 0.1707, 0.6734, 0.5721], ["C", 0.3376, 0.0072, 0.5723], ["C", 0.1652, 0.1699, 0.5728], ["C", 0.334, 0.5024, 0.5729], ["C", 0.502, 0.8374, 0.5725], ["C", 0.5007, 0.3384, 0.5725], ["C", 0.6698, 0.6714, 0.5725], ["C", 0.8358, 0.0043, 0.5723], ["C", 0.6683, 0.1716, 0.5718], ["C", 0.8355, 0.5039, 0.5724], ["C", 0.0033, 0.8375, 0.5722], ["C", 0.0028, 0.3397, 0.5724], ["Si", 0.1673, 0.6677, 0.5316], ["Si", 0.3341, 0.0014, 0.5318], ["Si", 0.1662, 0.1673, 0.5322], ["Si", 0.3332, 0.4999, 0.5322], ["Si", 0.5002, 0.8339, 0.5318], ["Si", 0.4998, 0.3342, 0.532], ["Si", 0.667, 0.6673, 0.5319], ["Si", 0.8339, 0.0006, 0.5318], ["Si", 0.6666, 0.1674, 0.5316], ["Si", 0.8336, 0.5005, 0.5318], ["Si", 0.0006, 0.8342, 0.5318], ["Si", 0.0008, 0.3345, 0.5319], ["C", 0.1667, 0.5, 0.5182], ["C", 0.3333, 0.8333, 0.5182], ["C", 0.1667, 1.0, 0.5182], ["C", 0.3333, 0.3333, 0.5182], ["C", 0.5, 0.6667, 0.5182], ["C", 0.5, 0.1667, 0.5182], ["C", 0.6667, 0.5, 0.5182], ["C", 0.8333, 0.8333, 0.5182], ["C", 0.6667, 1.0, 0.5182], ["C", 0.8333, 0.3333, 0.5182], ["C", 0.0, 0.6667, 0.5182], ["C", 0.0, 0.1667, 0.5182], ["Si", 0.1667, 0.5, 0.4778], ["Si", 0.3333, 0.8333, 0.4778], ["Si", 0.1667, 1.0, 0.4778], ["Si", 0.3333, 0.3333, 0.4778], ["Si", 0.5, 0.6667, 0.4778], ["Si", 0.5, 0.1667, 0.4778], ["Si", 0.6667, 0.5, 0.4778], ["Si", 0.8333, 0.8333, 0.4778], ["Si", 0.6667, 1.0, 0.4778], ["Si", 0.8333, 0.3333, 0.4778], ["Si", 0.0, 0.6667, 0.4778], ["Si", 0.0, 0.1667, 0.4778], ["C", 0.1667, 0.6667, 0.4643], ["C", 0.3333, 0.0, 0.4643], ["C", 0.1667, 0.1667, 0.4643], ["C", 0.3333, 0.5, 0.4643], ["C", 0.5, 0.8333, 0.4643], ["C", 0.5, 0.3333, 0.4643], ["C", 0.6667, 0.6667, 0.4643], ["C", 0.8333, 0.0, 0.4643], ["C", 0.6667, 0.1667, 0.4643], ["C", 0.8333, 0.5, 0.4643], ["C", 0.0, 0.8333, 0.4643], ["C", 0.0, 0.3333, 0.4643], ["Si", 0.1667, 0.6667, 0.424], ["Si", 0.3333, 0.0, 0.424], ["Si", 0.1667, 0.1667, 0.424], ["Si", 0.3333, 0.5, 0.424], ["Si", 0.5, 0.8333, 0.424], ["Si", 0.5, 0.3333, 0.424], ["Si", 0.6667, 0.6667, 0.424], ["Si", 0.8333, 0.0, 0.424], ["Si", 0.6667, 0.1667, 0.424], ["Si", 0.8333, 0.5, 0.424], ["Si", 0.0, 0.8333, 0.424], ["Si", 0.0, 0.3333, 0.424], ["C", 1.0, 0.5, 0.4107], ["C", 0.1667, 0.8333, 0.4107], ["C", 0.0, 0.0, 0.4107], ["C", 0.1667, 0.3333, 0.4107], ["C", 0.3333, 0.6667, 0.4107], ["C", 0.3333, 0.1667, 0.4107], ["C", 0.5, 0.5, 0.4107], ["C", 0.6667, 0.8333, 0.4107], ["C", 0.5, 1.0, 0.4107], ["C", 0.6667, 0.3333, 0.4107], ["C", 0.8333, 0.6667, 0.4107], ["C", 0.8333, 0.1667, 0.4107], ["Si", 1.0, 0.5, 0.3702], ["Si", 0.1667, 0.8333, 0.3702], ["Si", 0.0, 0.0, 0.3702], ["Si", 0.1667, 0.3333, 0.3702], ["Si", 0.3333, 0.6667, 0.3702], ["Si", 0.3333, 0.1667, 0.3702], ["Si", 0.5, 0.5, 0.3702], ["Si", 0.6667, 0.8333, 0.3702], ["Si", 0.5, 1.0, 0.3702], ["Si", 0.6667, 0.3333, 0.3702], ["Si", 0.8333, 0.6667, 0.3702], ["Si", 0.8333, 0.1667, 0.3702], ["C", 0.1667, 0.6667, 0.3568], ["C", 0.3333, 0.0, 0.3568], ["C", 0.1667, 0.1667, 0.3568], ["C", 0.3333, 0.5, 0.3568], ["C", 0.5, 0.8333, 0.3568], ["C", 0.5, 0.3333, 0.3568], ["C", 0.6667, 0.6667, 0.3568], ["C", 0.8333, 0.0, 0.3568], ["C", 0.6667, 0.1667, 0.3568], ["C", 0.8333, 0.5, 0.3568], ["C", 0.0, 0.8333, 0.3568], ["C", 0.0, 0.3333, 0.3568], ["H", 0.1667, 0.6667, 0.3339], ["H", 0.3333, 0.0, 0.3339], ["H", 0.1667, 0.1667, 0.3339], ["H", 0.3333, 0.5, 0.3339], ["H", 0.5, 0.8333, 0.3339], ["H", 0.5, 0.3333, 0.3339], ["H", 0.6667, 0.6667, 0.3339], ["H", 0.8333, 0.0, 0.3339], ["H", 0.6667, 0.1667, 0.3339], ["H", 0.8333, 0.5, 0.3339], ["H", 0.0, 0.8333, 0.3339], ["H", 0.0, 0.3333, 0.3339], ["Si", 0.9935, 0.4983, 0.9988], ["Si", 0.1664, 0.8346, 0.0073], ["Si", 0.9976, 0.0035, 0.9992], ["Si", 0.1685, 0.3362, 0.9996], ["Si", 0.3368, 0.6671, 0.9979], ["Si", 0.3242, 0.1656, 0.0002], ["Si", 0.5026, 0.5028, 0.9996], ["Si", 0.6665, 0.8353, 0.9997], ["Si", 0.5008, 0.0007, 0.999], ["Si", 0.6597, 0.3313, 0.0021], ["Si", 0.8304, 0.6632, 0.0001], ["Si", 0.8318, 0.1683, 0.9993], ["C", 0.1661, 0.6655, 0.0117], ["C", 0.3338, 0.0017, 0.0134], ["C", 0.1619, 0.1677, 0.0141], ["C", 0.3344, 0.5025, 0.0129], ["C", 0.4983, 0.8335, 0.0128], ["C", 0.4931, 0.3319, 0.0139], ["C", 0.6682, 0.669, 0.0136], ["C", 0.8318, 0.0013, 0.0132], ["C", 0.6643, 0.1657, 0.0137], ["C", 0.8309, 0.4991, 0.014], ["C", 0.998, 0.8338, 0.0126], ["C", 0.0005, 0.3362, 0.0124], ["Si", 0.1668, 0.6655, 0.0539], ["Si", 0.3344, 0.0011, 0.0544], ["Si", 0.1657, 0.1676, 0.0539], ["Si", 0.3339, 0.5006, 0.0534], ["Si", 0.5001, 0.8332, 0.0533], ["Si", 0.4984, 0.3335, 0.0539], ["Si", 0.6666, 0.6668, 0.0537], ["Si", 0.8331, 0.0007, 0.0535], ["Si", 0.6665, 0.166, 0.0538], ["Si", 0.8328, 0.4995, 0.054], ["Si", 0.999, 0.8336, 0.0543], ["Si", 0.9998, 0.3335, 0.0532], ["C", 0.1667, 0.5, 0.0671], ["C", 0.3333, 0.8333, 0.0671], ["C", 0.1667, 1.0, 0.0671], ["C", 0.3333, 0.3333, 0.0671], ["C", 0.5, 0.6667, 0.0671], ["C", 0.5, 0.1667, 0.0671], ["C", 0.6667, 0.5, 0.0671], ["C", 0.8333, 0.8333, 0.0671], ["C", 0.6667, 1.0, 0.0671], ["C", 0.8333, 0.3333, 0.0671], ["C", 0.0, 0.6667, 0.0671], ["C", 0.0, 0.1667, 0.0671], ["Si", 0.1667, 0.5, 0.1076], ["Si", 0.3333, 0.8333, 0.1076], ["Si", 0.1667, 1.0, 0.1076], ["Si", 0.3333, 0.3333, 0.1076], ["Si", 0.5, 0.6667, 0.1076], ["Si", 0.5, 0.1667, 0.1076], ["Si", 0.6667, 0.5, 0.1076], ["Si", 0.8333, 0.8333, 0.1076], ["Si", 0.6667, 1.0, 0.1076], ["Si", 0.8333, 0.3333, 0.1076], ["Si", 0.0, 0.6667, 0.1076], ["Si", 0.0, 0.1667, 0.1076], ["C", 0.1667, 0.6667, 0.121], ["C", 0.3333, 0.0, 0.121], ["C", 0.1667, 0.1667, 0.121], ["C", 0.3333, 0.5, 0.121], ["C", 0.5, 0.8333, 0.121], ["C", 0.5, 0.3333, 0.121], ["C", 0.6667, 0.6667, 0.121], ["C", 0.8333, 0.0, 0.121], ["C", 0.6667, 0.1667, 0.121], ["C", 0.8333, 0.5, 0.121], ["C", 0.0, 0.8333, 0.121], ["C", 0.0, 0.3333, 0.121], ["Si", 0.1667, 0.6667, 0.1614], ["Si", 0.3333, 0.0, 0.1614], ["Si", 0.1667, 0.1667, 0.1614], ["Si", 0.3333, 0.5, 0.1614], ["Si", 0.5, 0.8333, 0.1614], ["Si", 0.5, 0.3333, 0.1614], ["Si", 0.6667, 0.6667, 0.1614], ["Si", 0.8333, 0.0, 0.1614], ["Si", 0.6667, 0.1667, 0.1614], ["Si", 0.8333, 0.5, 0.1614], ["Si", 0.0, 0.8333, 0.1614], ["Si", 0.0, 0.3333, 0.1614], ["C", 1.0, 0.5, 0.1747], ["C", 0.1667, 0.8333, 0.1747], ["C", 0.0, 0.0, 0.1747], ["C", 0.1667, 0.3333, 0.1747], ["C", 0.3333, 0.6667, 0.1747], ["C", 0.3333, 0.1667, 0.1747], ["C", 0.5, 0.5, 0.1747], ["C", 0.6667, 0.8333, 0.1747], ["C", 0.5, 1.0, 0.1747], ["C", 0.6667, 0.3333, 0.1747], ["C", 0.8333, 0.6667, 0.1747], ["C", 0.8333, 0.1667, 0.1747], ["Si", 1.0, 0.5, 0.2151], ["Si", 0.1667, 0.8333, 0.2151], ["Si", 0.0, 0.0, 0.2151], ["Si", 0.1667, 0.3333, 0.2151], ["Si", 0.3333, 0.6667, 0.2151], ["Si", 0.3333, 0.1667, 0.2151], ["Si", 0.5, 0.5, 0.2151], ["Si", 0.6667, 0.8333, 0.2151], ["Si", 0.5, 1.0, 0.2151], ["Si", 0.6667, 0.3333, 0.2151], ["Si", 0.8333, 0.6667, 0.2151], ["Si", 0.8333, 0.1667, 0.2151], ["C", 0.1667, 0.6667, 0.2286], ["C", 0.3333, 0.0, 0.2286], ["C", 0.1667, 0.1667, 0.2286], ["C", 0.3333, 0.5, 0.2286], ["C", 0.5, 0.8333, 0.2286], ["C", 0.5, 0.3333, 0.2286], ["C", 0.6667, 0.6667, 0.2286], ["C", 0.8333, 0.0, 0.2286], ["C", 0.6667, 0.1667, 0.2286], ["C", 0.8333, 0.5, 0.2286], ["C", 0.0, 0.8333, 0.2286], ["C", 0.0, 0.3333, 0.2286], ["H", 0.1667, 0.6667, 0.2515], ["H", 0.3333, 0.0, 0.2515], ["H", 0.1667, 0.1667, 0.2515], ["H", 0.3333, 0.5, 0.2515], ["H", 0.5, 0.8333, 0.2515], ["H", 0.5, 0.3333, 0.2515], ["H", 0.6667, 0.6667, 0.2515], ["H", 0.8333, 0.0, 0.2515], ["H", 0.6667, 0.1667, 0.2515], ["H", 0.8333, 0.5, 0.2515], ["H", 0.0, 0.8333, 0.2515], ["H", 0.0, 0.3333, 0.2515], ["Sc", 0.136, 0.1663, 0.9397], ["Sc", 0.8378, 0.9974, 0.8845], ["O", 0.6655, 0.3416, 0.6206], ["O", 0.983, 0.5754, 0.736], ["Sc", 0.7091, 0.7099, 0.9381], ["O", 0.5097, 0.518, 0.6217], ["O", 0.944, 0.9922, 0.7952], ["O", 0.0196, 0.4224, 0.6806], ["Sc", 0.8241, 0.2056, 0.9247], ["Sc", 0.1774, 0.4993, 0.6486], ["Sc", 0.0641, 0.3583, 0.8782], ["O", 0.6999, 0.2886, 0.7602], ["Sc", 0.7239, 0.1144, 0.7551], ["Ca", 0.3889, 0.3246, 0.8704], ["Ca", 0.4959, 0.3277, 0.6475], ["O", 0.6898, 0.2781, 0.9171], ["O", 0.5636, 0.2634, 0.8652], ["O", 0.6788, 0.0094, 0.9057], ["Sc", 0.1512, 0.6214, 0.7092], ["O", 0.2272, 0.4864, 0.9052], ["O", 0.885, 0.765, 0.7451], ["O", 0.6625, 0.8344, 0.9648], ["O", 0.2029, 0.0202, 0.7519], ["O", 0.9429, 0.431, 0.9006], ["Ca", 0.5734, 0.7728, 0.818], ["O", 0.8251, 0.8293, 0.9054], ["O", 0.5271, 0.6719, 0.9147], ["O", 0.1122, 0.3184, 0.7955], ["Sc", 0.7944, 0.4674, 0.9415], ["O", 0.4948, 0.9993, 0.9642], ["Sc", 0.3654, 0.483, 0.9346], ["O", 0.5639, 0.9919, 0.7286], ["Ca", 0.3797, 0.0468, 0.7215], ["O", 0.8315, 0.1759, 0.6196], ["O", 0.7577, 0.8519, 0.8517], ["O", 0.2527, 0.8083, 0.7319], ["O", 0.5116, 0.0092, 0.621], ["O", 0.9405, 0.7684, 0.6751], ["O", 0.0869, 0.7425, 0.7979], ["Ca", 0.7979, 0.3687, 0.7159], ["O", 0.8378, 0.0018, 0.6716], ["Sc", 0.7818, 0.6918, 0.7071], ["Ca", 0.0784, 0.1311, 0.7495], ["Ca", 0.4263, 0.7754, 0.7541], ["O", 0.7376, 0.1807, 0.6796], ["O", 0.8315, 0.1752, 0.965], ["O", 0.6995, 0.6805, 0.7924], ["Sc", 0.6896, 0.6697, 0.8753], ["O", 0.9941, 0.1766, 0.9087], ["O", 0.6477, 0.9374, 0.7821], ["Sc", 0.0927, 0.8095, 0.7551], ["Sc", 0.3556, 0.9116, 0.6525], ["O", 0.9827, 0.5054, 0.9639], ["O", 0.8328, 0.0067, 0.7312], ["Ca", 0.4687, 0.1766, 0.9357], ["O", 0.1835, 0.8522, 0.6208], ["O", 0.4656, 0.5544, 0.8508], ["O", 0.9311, 0.2718, 0.7373], ["Ca", 0.7351, 0.5189, 0.7641], ["Sc", 0.7688, 0.85, 0.7645], ["Ca", 0.1508, 0.6194, 0.9284], ["Sc", 0.6888, 0.0316, 0.6475], ["O", 0.3379, 0.664, 0.9627], ["O", 0.3353, 0.6685, 0.6211], ["O", 0.6037, 0.7314, 0.7314], ["O", 0.6577, 0.4856, 0.7154], ["O", 0.1835, 0.3402, 0.9643], ["Sc", 0.9497, 0.2006, 0.6979], ["Sc", 0.2688, 0.4602, 0.8236], ["O", 0.3452, 0.5219, 0.6708], ["O", 0.7064, 0.5371, 0.9106], ["O", 0.3251, 0.177, 0.6207], ["O", 0.6728, 0.8428, 0.6211], ["O", 0.8711, 0.1718, 0.8552], ["Sc", 0.9922, 0.156, 0.8212], ["O", 0.0171, 0.5253, 0.621], ["O", 0.3526, 0.0699, 0.6737], ["O", 0.8293, 0.6555, 0.9651], ["Ca", 0.8388, 0.3492, 0.6466], ["O", 0.3301, 0.2878, 0.9173], ["Sc", 0.4995, 0.6753, 0.6474], ["O", 0.6474, 0.3326, 0.9678], ["Ca", 0.1603, 0.1144, 0.6573], ["O", 0.5138, 0.8667, 0.6689], ["O", 0.3492, 0.8211, 0.9117], ["O", 0.1341, 0.2063, 0.7007], ["Ca", 0.3793, 0.6837, 0.8782], ["O", 0.9946, 0.9898, 0.6217], ["Ca", 0.4206, 0.5073, 0.713], ["Sc", 0.7517, 0.4202, 0.8799], ["O", 0.9993, 0.005, 0.9648], ["O", 0.169, 0.542, 0.8474], ["Ca", 0.5855, 0.0668, 0.863], ["O", 0.2989, 0.1454, 0.9662], ["O", 0.1578, 0.3392, 0.6226], ["O", 0.325, 0.6393, 0.7978], ["O", 0.66, 0.7136, 0.6756], ["Ca", 0.8972, 0.7741, 0.8196], ["Sc", 0.8336, 0.8366, 0.6477], ["Sc", 0.2347, 0.7248, 0.8219], ["O", 0.5168, 0.5173, 0.965], ["Ca", 0.074, 0.4619, 0.7651], ["O", 0.1698, 0.2742, 0.8496], ["Sc", 0.5091, 0.8564, 0.9358], ["Sc", 0.6575, 0.9019, 0.7038], ["O", 0.191, 0.7102, 0.6683], ["Sc", 0.0278, 0.7018, 0.6448], ["O", 0.419, 0.8543, 0.8426], ["O", 0.8002, 0.5955, 0.8554], ["O", 0.8498, 0.6798, 0.621], ["O", 0.2602, 0.5535, 0.7335]]}, "structure_after_r2scan": {"lattice_angstrom": [[9.228, 5.328, 0.0], [-9.228, 5.328, 0.0], [0.0, 0.0, 46.816]], "sites_fractional": [["Si", 0.0031, 0.5027, 0.5847], ["Si", 0.1717, 0.8384, 0.5851], ["Si", 0.0018, 0.9996, 0.5865], ["Si", 0.1661, 0.3327, 0.5862], ["Si", 0.3351, 0.6672, 0.5854], ["Si", 0.334, 0.1704, 0.5869], ["Si", 0.5026, 0.503, 0.5852], ["Si", 0.6698, 0.835, 0.5848], ["Si", 0.5037, 0.0027, 0.5858], ["Si", 0.667, 0.335, 0.5856], ["Si", 0.8371, 0.6677, 0.5848], ["Si", 0.8347, 0.1681, 0.5847], ["C", 0.1697, 0.6698, 0.5721], ["C", 0.3372, 0.0042, 0.5727], ["C", 0.1666, 0.1667, 0.5727], ["C", 0.334, 0.5004, 0.5722], ["C", 0.5019, 0.8344, 0.5723], ["C", 0.5008, 0.3352, 0.5723], ["C", 0.6703, 0.6689, 0.5719], ["C", 0.836, 0.0012, 0.5722], ["C", 0.6678, 0.1685, 0.5719], ["C", 0.8353, 0.5007, 0.572], ["C", 0.0034, 0.835, 0.5719], ["C", 0.0014, 0.3353, 0.5719], ["Si", 0.1672, 0.6671, 0.5317], ["Si", 0.3341, 0.001, 0.5321], ["Si", 0.1665, 0.1665, 0.5322], ["Si", 0.3332, 0.4997, 0.5319], ["Si", 0.5002, 0.8334, 0.5318], ["Si", 0.4997, 0.3333, 0.532], ["Si", 0.6673, 0.667, 0.5316], ["Si", 0.834, 0.0001, 0.5318], ["Si", 0.6664, 0.1669, 0.5317], ["Si", 0.8335, 0.4998, 0.5317], ["Si", 0.0008, 0.8338, 0.5317], ["Si", 0.0002, 0.3336, 0.5317], ["C", 0.1667, 0.5, 0.5182], ["C", 0.3333, 0.8333, 0.5182], ["C", 0.1667, 1.0, 0.5182], ["C", 0.3333, 0.3333, 0.5182], ["C", 0.5, 0.6667, 0.5182], ["C", 0.5, 0.1667, 0.5182], ["C", 0.6667, 0.5, 0.5182], ["C", 0.8333, 0.8333, 0.5182], ["C", 0.6667, 1.0, 0.5182], ["C", 0.8333, 0.3333, 0.5182], ["C", 0.0, 0.6667, 0.5182], ["C", 0.0, 0.1667, 0.5182], ["Si", 0.1667, 0.5, 0.4778], ["Si", 0.3333, 0.8333, 0.4778], ["Si", 0.1667, 1.0, 0.4778], ["Si", 0.3333, 0.3333, 0.4778], ["Si", 0.5, 0.6667, 0.4778], ["Si", 0.5, 0.1667, 0.4778], ["Si", 0.6667, 0.5, 0.4778], ["Si", 0.8333, 0.8333, 0.4778], ["Si", 0.6667, 1.0, 0.4778], ["Si", 0.8333, 0.3333, 0.4778], ["Si", 0.0, 0.6667, 0.4778], ["Si", 0.0, 0.1667, 0.4778], ["C", 0.1667, 0.6667, 0.4643], ["C", 0.3333, 0.0, 0.4643], ["C", 0.1667, 0.1667, 0.4643], ["C", 0.3333, 0.5, 0.4643], ["C", 0.5, 0.8333, 0.4643], ["C", 0.5, 0.3333, 0.4643], ["C", 0.6667, 0.6667, 0.4643], ["C", 0.8333, 0.0, 0.4643], ["C", 0.6667, 0.1667, 0.4643], ["C", 0.8333, 0.5, 0.4643], ["C", 0.0, 0.8333, 0.4643], ["C", 0.0, 0.3333, 0.4643], ["Si", 0.1667, 0.6667, 0.424], ["Si", 0.3333, 0.0, 0.424], ["Si", 0.1667, 0.1667, 0.424], ["Si", 0.3333, 0.5, 0.424], ["Si", 0.5, 0.8333, 0.424], ["Si", 0.5, 0.3333, 0.424], ["Si", 0.6667, 0.6667, 0.424], ["Si", 0.8333, 0.0, 0.424], ["Si", 0.6667, 0.1667, 0.424], ["Si", 0.8333, 0.5, 0.424], ["Si", 0.0, 0.8333, 0.424], ["Si", 0.0, 0.3333, 0.424], ["C", 1.0, 0.5, 0.4107], ["C", 0.1667, 0.8333, 0.4107], ["C", 0.0, 0.0, 0.4107], ["C", 0.1667, 0.3333, 0.4107], ["C", 0.3333, 0.6667, 0.4107], ["C", 0.3333, 0.1667, 0.4107], ["C", 0.5, 0.5, 0.4107], ["C", 0.6667, 0.8333, 0.4107], ["C", 0.5, 1.0, 0.4107], ["C", 0.6667, 0.3333, 0.4107], ["C", 0.8333, 0.6667, 0.4107], ["C", 0.8333, 0.1667, 0.4107], ["Si", 1.0, 0.5, 0.3702], ["Si", 0.1667, 0.8333, 0.3702], ["Si", 0.0, 0.0, 0.3702], ["Si", 0.1667, 0.3333, 0.3702], ["Si", 0.3333, 0.6667, 0.3702], ["Si", 0.3333, 0.1667, 0.3702], ["Si", 0.5, 0.5, 0.3702], ["Si", 0.6667, 0.8333, 0.3702], ["Si", 0.5, 1.0, 0.3702], ["Si", 0.6667, 0.3333, 0.3702], ["Si", 0.8333, 0.6667, 0.3702], ["Si", 0.8333, 0.1667, 0.3702], ["C", 0.1667, 0.6667, 0.3568], ["C", 0.3333, 0.0, 0.3568], ["C", 0.1667, 0.1667, 0.3568], ["C", 0.3333, 0.5, 0.3568], ["C", 0.5, 0.8333, 0.3568], ["C", 0.5, 0.3333, 0.3568], ["C", 0.6667, 0.6667, 0.3568], ["C", 0.8333, 0.0, 0.3568], ["C", 0.6667, 0.1667, 0.3568], ["C", 0.8333, 0.5, 0.3568], ["C", 0.0, 0.8333, 0.3568], ["C", 0.0, 0.3333, 0.3568], ["H", 0.1667, 0.6667, 0.3339], ["H", 0.3333, 0.0, 0.3339], ["H", 0.1667, 0.1667, 0.3339], ["H", 0.3333, 0.5, 0.3339], ["H", 0.5, 0.8333, 0.3339], ["H", 0.5, 0.3333, 0.3339], ["H", 0.6667, 0.6667, 0.3339], ["H", 0.8333, 0.0, 0.3339], ["H", 0.6667, 0.1667, 0.3339], ["H", 0.8333, 0.5, 0.3339], ["H", 0.0, 0.8333, 0.3339], ["H", 0.0, 0.3333, 0.3339], ["Si", 0.9938, 0.4957, 0.9984], ["Si", 0.1657, 0.8326, 0.0071], ["Si", 0.9966, 0.9991, 0.9993], ["Si", 0.1673, 0.3321, 0.9991], ["Si", 0.335, 0.6641, 0.9974], ["Si", 0.3238, 0.1618, 0.0], ["Si", 0.5016, 0.4996, 0.9996], ["Si", 0.6659, 0.8323, 0.9992], ["Si", 0.4997, 0.9968, 0.9983], ["Si", 0.6567, 0.3272, 0.0026], ["Si", 0.8299, 0.6612, 0.0003], ["Si", 0.8321, 0.1658, 0.999], ["C", 0.1653, 0.6634, 0.0114], ["C", 0.3338, 0.9988, 0.0133], ["C", 0.1614, 0.1646, 0.0138], ["C", 0.3331, 0.4996, 0.0125], ["C", 0.4978, 0.8305, 0.0124], ["C", 0.4915, 0.3293, 0.0142], ["C", 0.6672, 0.6666, 0.0135], ["C", 0.831, 0.9985, 0.013], ["C", 0.6638, 0.1626, 0.0133], ["C", 0.8301, 0.4959, 0.0137], ["C", 0.9974, 0.8309, 0.0131], ["C", 0.0003, 0.3337, 0.0122], ["Si", 0.1667, 0.6654, 0.0539], ["Si", 0.3344, 0.0005, 0.0543], ["Si", 0.1656, 0.1671, 0.0537], ["Si", 0.3337, 0.5001, 0.0531], ["Si", 0.5, 0.8327, 0.0531], ["Si", 0.4976, 0.3329, 0.054], ["Si", 0.6665, 0.6665, 0.0536], ["Si", 0.8329, 0.0001, 0.0533], ["Si", 0.6662, 0.165, 0.0535], ["Si", 0.8326, 0.4988, 0.0538], ["Si", 0.9989, 0.8332, 0.0544], ["Si", 0.9998, 0.3331, 0.053], ["C", 0.1667, 0.5, 0.0671], ["C", 0.3333, 0.8333, 0.0671], ["C", 0.1667, 1.0, 0.0671], ["C", 0.3333, 0.3333, 0.0671], ["C", 0.5, 0.6667, 0.0671], ["C", 0.5, 0.1667, 0.0671], ["C", 0.6667, 0.5, 0.0671], ["C", 0.8333, 0.8333, 0.0671], ["C", 0.6667, 1.0, 0.0671], ["C", 0.8333, 0.3333, 0.0671], ["C", 0.0, 0.6667, 0.0671], ["C", 0.0, 0.1667, 0.0671], ["Si", 0.1667, 0.5, 0.1076], ["Si", 0.3333, 0.8333, 0.1076], ["Si", 0.1667, 1.0, 0.1076], ["Si", 0.3333, 0.3333, 0.1076], ["Si", 0.5, 0.6667, 0.1076], ["Si", 0.5, 0.1667, 0.1076], ["Si", 0.6667, 0.5, 0.1076], ["Si", 0.8333, 0.8333, 0.1076], ["Si", 0.6667, 1.0, 0.1076], ["Si", 0.8333, 0.3333, 0.1076], ["Si", 0.0, 0.6667, 0.1076], ["Si", 0.0, 0.1667, 0.1076], ["C", 0.1667, 0.6667, 0.121], ["C", 0.3333, 0.0, 0.121], ["C", 0.1667, 0.1667, 0.121], ["C", 0.3333, 0.5, 0.121], ["C", 0.5, 0.8333, 0.121], ["C", 0.5, 0.3333, 0.121], ["C", 0.6667, 0.6667, 0.121], ["C", 0.8333, 0.0, 0.121], ["C", 0.6667, 0.1667, 0.121], ["C", 0.8333, 0.5, 0.121], ["C", 0.0, 0.8333, 0.121], ["C", 0.0, 0.3333, 0.121], ["Si", 0.1667, 0.6667, 0.1614], ["Si", 0.3333, 0.0, 0.1614], ["Si", 0.1667, 0.1667, 0.1614], ["Si", 0.3333, 0.5, 0.1614], ["Si", 0.5, 0.8333, 0.1614], ["Si", 0.5, 0.3333, 0.1614], ["Si", 0.6667, 0.6667, 0.1614], ["Si", 0.8333, 0.0, 0.1614], ["Si", 0.6667, 0.1667, 0.1614], ["Si", 0.8333, 0.5, 0.1614], ["Si", 0.0, 0.8333, 0.1614], ["Si", 0.0, 0.3333, 0.1614], ["C", 1.0, 0.5, 0.1747], ["C", 0.1667, 0.8333, 0.1747], ["C", 0.0, 0.0, 0.1747], ["C", 0.1667, 0.3333, 0.1747], ["C", 0.3333, 0.6667, 0.1747], ["C", 0.3333, 0.1667, 0.1747], ["C", 0.5, 0.5, 0.1747], ["C", 0.6667, 0.8333, 0.1747], ["C", 0.5, 1.0, 0.1747], ["C", 0.6667, 0.3333, 0.1747], ["C", 0.8333, 0.6667, 0.1747], ["C", 0.8333, 0.1667, 0.1747], ["Si", 1.0, 0.5, 0.2151], ["Si", 0.1667, 0.8333, 0.2151], ["Si", 0.0, 0.0, 0.2151], ["Si", 0.1667, 0.3333, 0.2151], ["Si", 0.3333, 0.6667, 0.2151], ["Si", 0.3333, 0.1667, 0.2151], ["Si", 0.5, 0.5, 0.2151], ["Si", 0.6667, 0.8333, 0.2151], ["Si", 0.5, 1.0, 0.2151], ["Si", 0.6667, 0.3333, 0.2151], ["Si", 0.8333, 0.6667, 0.2151], ["Si", 0.8333, 0.1667, 0.2151], ["C", 0.1667, 0.6667, 0.2286], ["C", 0.3333, 0.0, 0.2286], ["C", 0.1667, 0.1667, 0.2286], ["C", 0.3333, 0.5, 0.2286], ["C", 0.5, 0.8333, 0.2286], ["C", 0.5, 0.3333, 0.2286], ["C", 0.6667, 0.6667, 0.2286], ["C", 0.8333, 0.0, 0.2286], ["C", 0.6667, 0.1667, 0.2286], ["C", 0.8333, 0.5, 0.2286], ["C", 0.0, 0.8333, 0.2286], ["C", 0.0, 0.3333, 0.2286], ["H", 0.1667, 0.6667, 0.2515], ["H", 0.3333, 0.0, 0.2515], ["H", 0.1667, 0.1667, 0.2515], ["H", 0.3333, 0.5, 0.2515], ["H", 0.5, 0.8333, 0.2515], ["H", 0.5, 0.3333, 0.2515], ["H", 0.6667, 0.6667, 0.2515], ["H", 0.8333, 0.0, 0.2515], ["H", 0.6667, 0.1667, 0.2515], ["H", 0.8333, 0.5, 0.2515], ["H", 0.0, 0.8333, 0.2515], ["H", 0.0, 0.3333, 0.2515], ["Sc", 0.1337, 0.1526, 0.9399], ["Sc", 0.8292, 0.9706, 0.8826], ["O", 0.668, 0.3397, 0.6204], ["O", 0.9739, 0.5319, 0.7348], ["Sc", 0.7062, 0.6986, 0.9379], ["O", 0.5106, 0.515, 0.62], ["O", 0.9411, 0.9424, 0.794], ["O", 0.0205, 0.3911, 0.6798], ["Sc", 0.8279, 0.188, 0.9237], ["Sc", 0.1748, 0.4854, 0.6472], ["Sc", 0.063, 0.3192, 0.8755], ["O", 0.6795, 0.2414, 0.7579], ["Sc", 0.7129, 0.0696, 0.754], ["Ca", 0.389, 0.2975, 0.8709], ["Ca", 0.5063, 0.3437, 0.6473], ["O", 0.7026, 0.2729, 0.9211], ["O", 0.5433, 0.2159, 0.8727], ["O", 0.6743, 0.9921, 0.9051], ["Sc", 0.1411, 0.5816, 0.7082], ["O", 0.22, 0.465, 0.9052], ["O", 0.8691, 0.7106, 0.7436], ["O", 0.6606, 0.8274, 0.9642], ["O", 0.1862, 0.972, 0.749], ["O", 0.933, 0.3828, 0.894], ["Ca", 0.5705, 0.7422, 0.8173], ["O", 0.823, 0.8073, 0.9047], ["O", 0.5222, 0.6566, 0.9146], ["O", 0.1171, 0.2746, 0.7929], ["Sc", 0.79, 0.4587, 0.9441], ["O", 0.4916, 0.9899, 0.9633], ["Sc", 0.3616, 0.4662, 0.9345], ["O", 0.5581, 0.948, 0.727], ["Ca", 0.3713, 0.9985, 0.7211], ["O", 0.8283, 0.1657, 0.6194], ["O", 0.7514, 0.8162, 0.851], ["O", 0.246, 0.7629, 0.7325], ["O", 0.5104, 0.9987, 0.621], ["O", 0.9361, 0.7516, 0.6744], ["O", 0.0725, 0.6908, 0.7967], ["Ca", 0.783, 0.3257, 0.7147], ["O", 0.8352, 0.9843, 0.6716], ["Sc", 0.764, 0.6503, 0.7047], ["Ca", 0.0669, 0.0868, 0.7485], ["Ca", 0.4211, 0.7238, 0.7517], ["O", 0.738, 0.1633, 0.6787], ["O", 0.836, 0.1707, 0.9647], ["O", 0.6853, 0.6322, 0.7914], ["Sc", 0.6858, 0.6386, 0.8754], ["O", 0.9922, 0.1483, 0.9079], ["O", 0.6384, 0.8904, 0.78], ["Sc", 0.0794, 0.7611, 0.7539], ["Sc", 0.3508, 0.8782, 0.6512], ["O", 0.986, 0.5026, 0.9632], ["O", 0.8276, 0.9631, 0.7311], ["Ca", 0.4733, 0.1755, 0.9356], ["O", 0.179, 0.8423, 0.6209], ["O", 0.4668, 0.524, 0.8511], ["O", 0.9186, 0.229, 0.7361], ["Ca", 0.7174, 0.4738, 0.7617], ["Sc", 0.76, 0.8031, 0.7628], ["Ca", 0.1523, 0.6043, 0.9272], ["Sc", 0.6857, 0.0174, 0.647], ["O", 0.3343, 0.6608, 0.962], ["O", 0.3347, 0.6658, 0.6209], ["O", 0.6016, 0.6875, 0.7292], ["O", 0.6485, 0.4396, 0.7076], ["O", 0.1809, 0.3315, 0.9637], ["Sc", 0.9515, 0.1779, 0.696], ["Sc", 0.2742, 0.4197, 0.821], ["O", 0.3437, 0.5032, 0.6691], ["O", 0.7022, 0.5169, 0.9115], ["O", 0.3328, 0.1775, 0.6215], ["O", 0.6728, 0.8344, 0.6206], ["O", 0.8996, 0.138, 0.8526], ["Sc", 0.0081, 0.1123, 0.8197], ["O", 0.0119, 0.5128, 0.6206], ["O", 0.3342, 0.0198, 0.6745], ["O", 0.8294, 0.653, 0.9653], ["Ca", 0.8349, 0.3354, 0.6464], ["O", 0.3277, 0.2748, 0.9174], ["Sc", 0.498, 0.6629, 0.6464], ["O", 0.6364, 0.3259, 0.9686], ["Ca", 0.1682, 0.0759, 0.6573], ["O", 0.5137, 0.8462, 0.6682], ["O", 0.3567, 0.8133, 0.9075], ["O", 0.1454, 0.1914, 0.7004], ["Ca", 0.3723, 0.6431, 0.8766], ["O", 0.9954, 0.9838, 0.6215], ["Ca", 0.3604, 0.4201, 0.7098], ["Sc", 0.742, 0.3818, 0.8817], ["O", 0.997, 0.9938, 0.9649], ["O", 0.1679, 0.4947, 0.8448], ["Ca", 0.502, 0.9901, 0.8726], ["O", 0.2996, 0.1386, 0.966], ["O", 0.1577, 0.335, 0.6208], ["O", 0.3245, 0.5983, 0.796], ["O", 0.6603, 0.696, 0.6733], ["Ca", 0.8828, 0.7229, 0.8184], ["Sc", 0.8341, 0.8249, 0.6466], ["Sc", 0.2241, 0.6744, 0.8196], ["O", 0.5153, 0.5114, 0.9649], ["Ca", 0.061, 0.415, 0.764], ["O", 0.1867, 0.2363, 0.8467], ["Sc", 0.507, 0.8423, 0.9358], ["Sc", 0.6563, 0.8642, 0.7023], ["O", 0.1795, 0.6794, 0.6676], ["Sc", 0.0235, 0.6874, 0.6441], ["O", 0.3995, 0.8074, 0.8416], ["O", 0.7856, 0.5517, 0.8557], ["O", 0.85, 0.6727, 0.62], ["O", 0.243, 0.5045, 0.7325]]}, "definitions": "The barrier for holes is the channel's valence edge less the insulator's, and that for electrons is the insulator's conduction edge less the channel's. By our own rule, the glass's valence edge passes over one filled level for every 20 anions, which in oxides usually puts it 0.2 to 0.7 eV under the highest, and with nitrogen can put it further. Its conduction edge passes over up to as many empty levels that are spread over fewer than ten atoms.", "notes_on_the_results": {"known_limit": "Against 12 measured cases on GaN and SiC, ten of this method's conduction edges were within about 0.8 eV, as often high as low. MgO's was about 3 eV too low, and that of an oxide of Al and Ti 1.5 eV too high. So a change in the barrier for electrons between insulators was no better than predicting none. "}, "run_times": ["r²SCAN and HSE06 on the channel's crystal (8 atoms): 8 s on 16 vCPUs (Intel Xeon).", "melt, quench and vibrations of the glass with PET-MAD, 6 runs (108 atoms): 1,747 to 2,456 s each on 4 vCPUs (AMD EPYC).", "r²SCAN relaxation of the glass in the DFT code, 6 runs (108 atoms): 150 to 743 s each on 16 vCPUs (AMD EPYC, Intel Xeon).", "levels of the glass in the DFT code, once with HSE06 and twice with dielectric-dependent PBE0, 6 runs (108 atoms): 341 to 473 s each on 16 vCPUs (AMD EPYC, Intel Xeon).", "melt and quench of the insulator on the channel with PET-MAD, 10 runs (279 atoms): 805 to 2,289 s each on 16 vCPUs (AMD EPYC, Intel Xeon).", "r²SCAN relaxation of the stack in the DFT code, 10 runs (375 atoms): 198 to 532 s each on 16 vCPUs (AMD EPYC, Intel Xeon)."]}